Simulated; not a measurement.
{"formula": "Sc2Ni12Si7", "space_group": "P-3", "property": "Bader charges", "method": {"name": "r²SCAN, with Bader's analysis of the density", "program": "our DFT code", "known_error": "In our tests on over 100 crystals, our DFT code's and VASP's mean charges of an element differed by 0.01 e in the median, and by about 0.3 e at most, in perchlorates, where our DFT code's match a calculation with all the electrons."}, "notes": ["Sites are numbered by element in the order of the structure's list, and are given only where an element's atoms differ by 0.05 e or more.", "A Bader charge is not an oxidation state: in a salt it's usually smaller, and in an alloy it also counts how the atoms share the space.", "Our own script averages the atoms' charges, and gives any maximum of the density on a bond between two like atoms of a non-metal or metalloid to those atoms.", "Electrons between the atoms, as in an electride, count as an atom's unless the density has a maximum there."], "structure": {"cell": {"a": 9.22, "c": 3.476}, "sites": [["Sc", "2d", "1/3", "2/3", 0.2524], ["Ni", "6g", 0.0573, 0.4376, 0.7483], ["Ni", "6g", 0.1134, 0.2612, 0.2476], ["Si", "1a", 0, 0, 0], ["Si", "6g", 0.1193, 0.7093, 0.7501]], "relaxed_in": "r²SCAN", "starting_structure": "a calculated one from the Alexandria database"}, "values": {"mean_charges_e": {"Sc": 1.61, "Ni": -0.41, "Si": 0.24}, "charges_of_unlike_sites_e": {"Ni1": -0.52, "Ni2": -0.3, "Si1": 0.59, "Si2": 0.18}, "mean_basin_volumes_Å3": {"Sc": 10.4, "Ni": 12.4, "Si": 12.4}}, "ground_state": {"method": "r²SCAN", "program": "our DFT code", "energy_above_hull_meV_per_atom": 12, "magnetic_order": "none"}, "run_times": {"this_property": ["Our DFT code, r²SCAN single point with Bader charges (21 atoms, 375 k-points): 25 s on 16 vCPUs (AMD EPYC)."]}}